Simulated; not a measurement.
{"material": "amorphous Ge₁₇S₅₁Te₃₂", "family": "selector and phase-change alloys", "design": {"base": "S", "second": "Te", "second_percent": 32, "third": "Ge", "third_percent": 17, "fourth": null, "fourth_percent": 0}, "nominal_atomic_percent": {"Ge": 17.0, "S": 51.0, "Te": 32.0}, "method": "One cell of this glass, which learned potentials quenched from the melt and DFT then relaxed. One cell's values scatter about the glass's. The melts were cooled under a load, which was chosen to bring six trial glasses near their measured densities. So fast a quench leaves more disorder than a real glass has, and the composition may really crystallise or unmix. VASP then calculated the cells in r²SCAN+rVV10 at one k-point, without spin. A cell counts as relaxed if no force is over 0.15 eV/Å. A learned potential proposes how the ions follow a strain or a field, and directions in which it slides are pinned. That can leave one cell's modulus a fifth too high. The moduli are Voigt's averages, an upper bound. Neighbours are counted within 0.4 Å of the sum of their covalent radii but not across four-membered rings, and their means are over the atoms. The mean bond length averages each kind of bond's median. The formation energy is from the elements' crystals and molecules, whose runs had their own cutoff and k-meshes, with no correction. The electrons' responses are plain r²SCAN's. The spectrum is of independent electrons on a finer mesh, with the empty bands raised by HSE06's shift. Tauc's line is fitted where α is 100,000 to 400,000 per cm. The index is at 1550 nm, from that spectrum alone. The index leaves out the defects' absorption, below the Tauc gap or under 0.25 eV in r²SCAN. A nearly gapless cell's index can be a fifth from the others'.", "check_against_measurements": {"summary": "Against measurements on chalcogenide films and glasses, this method's mean error, and its root-mean-square error in a change, were: density 3% low and 4% (32 cases, and 1 with no value); Young's modulus 14% low and 20% (32 cases); index 7% high and 11% (18 cases); dielectric constant κ 4% high and 24% (8 cases, and 2 with no value); Tauc gap 22% low and 29% (27 cases). Over amorphous materials of all sorts, they were 1% high and 2% for 50 bond lengths, and 1% high and 13% for 53 coordination numbers. Between like materials the Tauc gap did no better than predicting no change. There were too few cases to judge dielectric constant κ. No formation energy or thermal conductivity was compared.", "properties": {"density": {"bar": "met", "least_change_taken_as_resolved": "10%"}, "Young's modulus": {"bar": "missed, with an error in a change of 20%, against a bar of 13% and 44% for predicting no change", "least_change_taken_as_resolved": "22%"}, "refractive index": {"bar": "missed, with an error in a change of 11%, against a bar of 3.5% and 22% for predicting no change", "least_change_taken_as_resolved": "13%"}, "mean bond length": {"bar": "missed, with an error in a change of 2.7% among films, against a bar of 2% and 22% for predicting no change", "least_change_taken_as_resolved": "4%"}, "mean coordination number": {"bar": "missed, with an error in a change of 13% (15% among films), against a bar of 10% and 69% for predicting no change", "least_change_taken_as_resolved": "17%"}}, "failed": {"Tauc gap, between like materials": "an error in a change of 29%, against a bar of 9% and 24% for predicting no change"}}, "atoms_in_the_cell": {"Ge": 17, "S": 51, "Te": 32}, "density_g_per_cm3": 3.87, "youngs_modulus_gpa": 16.561, "mean_coordination": 2.4, "mean_bond_length_angstrom": 2.386, "formation_energy_ev_per_atom": -0.085, "static_dielectric_constant": 13.825, "refractive_index": 2.896, "tauc_gap_ev": 1.219, "bulk_modulus_gpa": 13.081, "shear_modulus_gpa": 6.424, "electronic_dielectric_constant": 8.567, "hse06_gap_between_levels_at_gamma_ev": 0.931, "failures": [], "structure_from_the_learned_potential": {"cubic_cell_side_angstrom": 14.328, "positions_angstrom": {"Ge": [[7.29, 2.388, 7.747], [2.427, 4.063, 10.503], [5.592, 13.419, 2.16], [5.704, 8.08, 7.941], [3.371, 6.288, 7.904], [11.729, 13.613, 11.686], [8.665, 11.906, 11.423], [0.073, 2.705, 7.902], [5.2, 10.785, 3.388], [0.514, 4.934, 6.136], [1.482, 6.403, 1.51], [3.06, 12.682, 10.886], [11.714, 8.554, 7.563], [11.194, 10.715, 9.52], [6.337, 13.95, 10.021], [14.181, 13.9, 14.207], [2.343, 0.88, 12.076]], "S": [[3.436, 13.453, 12.93], [0.995, 0.64, 3.815], [6.036, 3.549, 6.341], [10.281, 12.786, 4.362], [6.24, 10.171, 7.385], [1.712, 14.262, 10.14], [6.417, 0.219, 12.136], [3.032, 10.325, 3.585], [7.541, 7.49, 9.076], [5.28, 11.411, 1.241], [3.848, 8.059, 9.217], [12.96, 4.184, 7.048], [5.622, 1.242, 8.7], [12.409, 0.397, 1.014], [6.44, 9.021, 3.951], [12.877, 9.245, 9.37], [9.78, 13.267, 12.784], [9.156, 7.32, 2.031], [12.947, 8.25, 5.795], [4.841, 12.312, 9.624], [6.935, 11.205, 12.663], [8.212, 12.869, 9.45], [5.872, 12.74, 4.28], [7.388, 14.254, 1.071], [3.015, 7.747, 0.648], [1.17, 12.547, 1.014], [13.425, 12.511, 12.629], [14.013, 2.177, 3.801], [1.335, 7.057, 3.674], [10.655, 6.704, 8.027], [3.853, 4.335, 8.812], [10.444, 10.427, 7.432], [9.819, 10.017, 11.096], [1.248, 6.667, 7.355], [3.666, 2.631, 11.703], [2.228, 5.8, 11.862], [2.246, 10.59, 10.941], [7.459, 1.932, 1.469], [3.966, 0.571, 1.797], [13.552, 0.689, 8.192], [0.811, 1.5, 13.506], [0.398, 3.273, 10.051], [3.539, 9.86, 12.331], [8.545, 3.966, 8.656], [14.248, 5.614, 4.115], [11.711, 12.852, 9.573], [12.194, 1.398, 11.631], [4.876, 6.762, 6.317], [2.118, 4.294, 1.325], [1.749, 3.085, 6.452], [8.636, 0.769, 7.003]], "Te": [[6.646, 2.629, 4.167], [14.171, 8.554, 13.121], [11.082, 7.864, 4.163], [10.16, 2.226, 5.812], [6.028, 3.189, 14.238], [6.141, 7.234, 12.821], [10.591, 3.84, 2.624], [10.399, 4.153, 13.829], [4.978, 6.893, 1.824], [13.419, 6.493, 0.448], [13.683, 11.724, 6.387], [11.159, 10.958, 0.805], [5.794, 9.493, 11.295], [10.466, 2.548, 10.014], [11.264, 4.867, 11.153], [7.921, 9.807, 5.7], [13.204, 9.756, 2.251], [14.276, 12.156, 3.146], [7.957, 5.049, 3.1], [9.588, 6.054, 5.848], [9.964, 6.917, 14.148], [12.514, 14.244, 6.138], [7.649, 2.352, 12.175], [2.722, 9.953, 5.937], [4.111, 4.301, 2.758], [1.994, 12.421, 6.834], [3.385, 1.409, 3.976], [9.248, 11.365, 2.747], [0.412, 7.124, 10.845], [10.123, 0.857, 3.42], [13.219, 2.62, 1.532], [7.092, 5.634, 10.566]]}}, "structure_relaxed_by_dft": {"cubic_cell_side_angstrom": 14.396, "positions_angstrom": {"Ge": [[7.343, 2.481, 7.662], [2.617, 4.115, 10.704], [5.455, 13.425, 2.243], [5.637, 8.08, 8.061], [3.302, 6.308, 8.028], [11.898, 13.576, 11.662], [8.712, 12.18, 11.395], [0.276, 2.569, 8.13], [4.845, 10.781, 3.424], [0.476, 4.804, 6.26], [1.524, 6.295, 1.672], [3.26, 12.915, 10.985], [11.69, 8.497, 7.677], [11.148, 10.696, 9.576], [6.475, 14.241, 10.019], [14.341, 13.979, 14.225], [2.585, 1.014, 12.289]], "S": [[3.661, 13.603, 13.066], [0.884, 0.634, 3.733], [6.378, 3.848, 6.161], [9.846, 12.283, 4.465], [6.111, 10.178, 7.468], [1.981, 0.189, 10.297], [6.644, 0.551, 12.058], [2.723, 10.159, 3.714], [7.517, 7.462, 9.11], [4.922, 11.469, 1.278], [3.79, 8.063, 9.351], [13.079, 3.906, 7.251], [5.664, 1.363, 8.592], [12.475, 0.401, 0.821], [6.092, 9.0, 3.989], [12.825, 9.203, 9.485], [9.908, 13.503, 12.73], [9.152, 7.613, 1.355], [12.952, 8.346, 5.854], [4.996, 12.542, 9.665], [6.977, 11.566, 12.711], [8.328, 13.105, 9.388], [5.517, 12.707, 4.374], [7.411, 13.92, 1.2], [3.057, 7.736, 0.942], [1.209, 12.622, 1.029], [13.569, 12.512, 12.696], [13.938, 2.13, 3.71], [1.084, 7.035, 3.786], [10.801, 6.529, 8.089], [3.939, 4.383, 8.921], [10.269, 10.237, 7.56], [9.748, 10.195, 11.212], [1.171, 6.598, 7.441], [3.883, 2.809, 12.026], [2.401, 5.902, 12.012], [2.379, 10.838, 11.005], [7.981, 1.456, 1.558], [4.166, 0.845, 1.91], [14.016, 0.494, 8.332], [0.925, 1.54, 13.638], [0.594, 3.313, 10.244], [3.666, 10.119, 12.395], [8.586, 3.985, 8.823], [14.168, 5.524, 4.266], [11.836, 12.795, 9.555], [12.534, 1.268, 11.498], [4.772, 6.806, 6.413], [2.294, 4.185, 1.696], [1.854, 3.054, 6.572], [8.875, 1.113, 6.925]], "Te": [[6.987, 2.737, 4.072], [14.31, 8.519, 13.296], [11.104, 7.908, 4.363], [9.734, 2.588, 4.882], [6.785, 3.078, 0.174], [6.055, 7.542, 13.032], [10.467, 4.13, 2.406], [10.749, 4.266, 13.522], [5.13, 6.528, 1.577], [13.645, 6.311, 0.397], [13.304, 12.031, 6.196], [10.892, 11.105, 0.803], [5.933, 9.821, 11.392], [10.812, 2.25, 10.004], [11.603, 4.712, 10.918], [7.647, 9.73, 5.669], [12.984, 9.86, 2.125], [14.185, 12.173, 3.036], [8.266, 5.896, 2.895], [9.536, 6.171, 5.976], [8.737, 6.665, 13.551], [12.449, 0.266, 6.359], [8.403, 2.529, 12.42], [2.427, 10.034, 6.093], [4.039, 4.603, 3.31], [1.61, 12.529, 6.799], [3.212, 1.365, 4.059], [8.887, 10.95, 2.631], [0.594, 7.202, 10.996], [10.757, 14.325, 3.694], [13.102, 2.642, 1.423], [7.356, 5.385, 10.407]]}}, "run_times": ["melt and quench on a learned NEP in LAMMPS, and an anneal on PET-MAD-S 1.6, 6 runs (100 atoms): 784 to 829 s each on 4 vCPUs (Intel Xeon).", "r²SCAN+rVV10 relaxation in VASP, 6 runs (100 atoms): 1,219 to 3,280 s each on 16 vCPUs (AMD EPYC, Intel Xeon).", "r²SCAN response to a field in VASP, with no result, 2 runs: 64 to 127 s each on 16 vCPUs (AMD EPYC, Intel Xeon).", "r²SCAN+rVV10 elastic constants in VASP, 6 runs (100 atoms): 821 to 1,952 s each on 16 vCPUs (AMD EPYC, Intel Xeon).", "HSE06 levels in VASP, 4 runs (100 atoms): 162 to 355 s each on 16 vCPUs (AMD EPYC, Intel Xeon).", "r²SCAN optical spectrum in VASP, 4 runs (100 atoms): 412 to 1,522 s each on 16 vCPUs (AMD EPYC, Intel Xeon).", "r²SCAN response to a field in VASP, 2 runs (100 atoms): 2,743 to 5,727 s each on 16 vCPUs (AMD EPYC).", "r²SCAN+rVV10 force constants in VASP, 2 runs (100 atoms): 548 to 1,226 s each on 16 vCPUs (AMD EPYC, Intel Xeon)."]}